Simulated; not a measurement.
{"formula": "Cr3FeCo4", "space_group": "I4/mmm", "property": "relaxed structure and formation energy", "method": {"name": "r²SCAN", "program": "dft", "known_error": "On magnetic metals in our tests, it missed measured formation enthalpies by 0.08 eV per atom and volumes by 2% on average. Its competing phases and elements may have used any of our builds. Put on one zero, their energies agreed within 0.13 meV per atom in nine of ten, but about one magnetic run in fifty ended in another state."}, "notes": ["A learned potential took the relaxation's first steps, and DFT finished it. No distortion of lower symmetry was looked for, except any that an order of spins or orbitals brings, so the crystal may be unstable against one.", "The hull is built from a list of measured and predicted phases of these elements, in the same method. Most of those were relaxed by a learned potential and then loosely by DFT, which in a few left the potential's cell as it was.", "In our tests the cohesive energies of 22 transition metals missed by 0.4 eV per atom on average, and a compound carries its elements' errors in proportion.", "The states at the Fermi level are averaged over about 0.1 eV.", "A label such as Cr1 counts that element's sites, in the structure's order.", "Our list of phases has no other structure of this formula, so none was compared.", "r²SCAN puts the magnetic metals Cr, Fe and Co too low in energy beside many of their compounds, so one that has been made can seem unstable, most of all where that element is among its competing phases. In our tests, the formation energies of CoSb, Co₂P, Zr₂Co, HfCo₂, FeGe, FeSi and Cr₃Si lay about 0.1 to 0.2 eV per atom above measured ones, but those of Pt's alloys with Cr or Fe (CrPt₃, FePt, FePt₃ and Fe₃Pt) lay about as far below.", "r²SCAN can give a metal moments that are too large, or that the real one lacks, and can choose the wrong order.", "r²SCAN's large moments on Cr made several metals' volumes over 5% too large in our tests."], "structure": {"cell": {"a": 3.512, "c": 15.213}, "sites": [["Cr", "2a", 0, 0, 0], ["Cr", "4e", 0, 0, 0.2538], ["Fe", "2b", 0, 0, 0.5], ["Co", "8g", 0, 0.5, 0.1214]], "relaxed_in": "r²SCAN", "before_relaxation": {"source": "a calculated one from the Alexandria database", "space_group": "I4/mmm", "cell": {"a": 3.516, "c": 14.049}, "sites": [["Cr", "2a", 0, 0, 0], ["Cr", "4e", 0, 0, 0.2512], ["Fe", "2b", 0, 0, 0.5], ["Co", "8g", 0, 0.5, 0.1253]]}}, "values": {"formation_energy_eV_per_atom": 0.136, "energy_above_hull_meV_per_atom": 191, "cohesive_energy_eV_per_atom": 4.12, "band_gap_eV": 0.0, "states_at_fermi_level_per_eV_per_atom": 0.68, "unenhanced_sommerfeld_coefficient_mJ_per_K2_per_mol_of_atoms": 1.61, "density_g_per_cm3": 7.92, "volume_Å3_per_atom": 11.73, "magnetic_order": "antiferromagnetic", "kind_of_order_is_decided_in_this_method": true, "net_moment_μB_per_formula_unit": 0.0, "dimensions_of_bonding": 3, "is_polar": false, "nearest_neighbours_Å": {"Co–Co": 2.48, "Cr–Fe": 2.48, "Cr–Cr": 2.49}, "neighbours": {"Cr1": "4 Fe at 2.48 Å and 8 Co at 2.55 Å [cuboctahedron]", "Cr2": "4 Cr at 2.49 Å and 8 Co (4 at 2.59 and 4 at 2.67 Å) [cuboctahedron]", "Fe": "4 Cr at 2.48 Å and 8 Co at 2.55 Å [cuboctahedron]", "Co": "4 Co at 2.48 Å, 6 Cr (2 at 2.55, 2 at 2.59 and 2 at 2.67 Å) and 2 Fe at 2.55 Å [cuboctahedron]"}, "shortest_distances_of_other_pairs_Å": {"Fe–Fe": 3.51}, "lowest_mixture_of_other_formulas": [{"formula": "Cr", "share_of_atoms": 0.375}, {"formula": "Co", "share_of_atoms": 0.333}, {"formula": "Fe3Co4", "space_group": "I4/mmm", "share_of_atoms": 0.292, "formation_energy_eV_per_atom": -0.189, "structure_is_from": "Alexandria"}], "energy_above_that_mixture_meV_per_atom": 191}, "notes_on_the_results": {"notes": ["The formation energy is relative to antiferromagnetic bcc Cr, ferromagnetic bcc Fe and ferromagnetic fcc Co (lower in r²SCAN than its usual form)."]}, "run_times": {"relaxation_and_ground_state": ["The learned potential PET-OMat, first guess at the structure, which DFT may not use (8 atoms): 11 s on 4 vCPUs (AMD EPYC).", "r²SCAN single point, 5 runs (8 atoms, spin-polarised): from 1.8 min (100 k-points) to 7.8 min (400 k-points, light settings) on 4 vCPUs (Intel Xeon), summing to 22 min.", "r²SCAN relaxation, 4 runs (spin-polarised): from 13 s (8 atoms, 512 k-points, 9 steps) to 43 s (16 atoms, 216 k-points, 9 steps) on 16 vCPUs (AMD EPYC), summing to 89 s.", "r²SCAN single point, 58 runs: from 10 s to 95 s (both of those: 8 atoms, 400 k-points, spin-polarised, light settings) on 4 vCPUs, summing to 32 min.", "r²SCAN single point, 17 runs (16 atoms, spin-polarised): from 8 s to 24 s (both of those: 200 k-points, light settings) on 16 vCPUs, summing to 3.9 min.", "r²SCAN single point with band energies (16 atoms, 484 k-points, bands at 130 k-points, spin-polarised): 21 s on 16 vCPUs (AMD EPYC).", "Together these used 5.2 vCPU-hours."]}}